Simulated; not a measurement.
{"formula": "MgNi3Ga2", "space_group": "P6/mmm", "property": "orbital make-up of the electronic states", "method": {"name": "r²SCAN, with Löwdin's projections of the states", "program": "our DFT code", "known_error": "In our tests on 61 crystals, our DFT code and VASP agreed within 0.05 eV on a centre and 1 point on a share nine times in ten, but another choice of orbitals often changes a share by 10 to 60% of itself, and typically moves a centre by 0.1 eV, or by 0.3 for an early metal's d and 0.7 for a metal's p."}, "notes": ["Our DFT code projects the states on free atoms' orbitals, made orthogonal by Löwdin's method, and our own script averages over energy, so counts and shares are approximate.", "A shell's centre is the mean energy of the middle 80% of its filled states, over all its element's atoms, and its marks are the means around their 10% and 90% points. Its count includes its share of the bonds, so a formally empty shell has one too.", "Energies are from the Fermi level, and states are counted down to −12 eV, or −17 for Ga 4s and Ga 4p. A shell may have gaps between its marks, so its centre is a mean and needn't be a level. Weight in a distant band can pull a mark far out, and the centre too.", "Densities of states are of both spins, and are converged to about 5%, except beside narrow peaks and in dips. Those at the Fermi level are averaged over about 0.1 eV, so beside a steep edge they take in its tail.", "The rest of the states lies in shells that aren't named, such as most elements' outer s, or in no orbital, as between the atoms. Most metals' empty p shells aren't projected on, so their neighbours' counts and shares take in part of that weight."], "values": {"filled_shells": {"Ni 3d": {"electrons_per_atom": 8.9, "centre_eV": -1.98, "lower_mark_eV": -3.4, "upper_mark_eV": -0.9}, "Ga 4s": {"electrons_per_atom": 1.3, "centre_eV": -6.73, "lower_mark_eV": -9.3, "upper_mark_eV": -2.6}, "Ga 4p": {"electrons_per_atom": 2.5, "centre_eV": -3.54, "lower_mark_eV": -7.2, "upper_mark_eV": -0.7}}, "states_at_the_fermi_level_per_eV_per_atom": 0.3, "mean_states_per_eV_per_atom_in_ranges_from_the_fermi_level": {"−1.5 to 0 eV": 1.16, "−0.3 to 0 eV": 0.43, "0 to 0.3 eV": 0.31, "0 to 1.5 eV": 0.33}, "shares_at_the_fermi_level_percent": {"Ni 3d": 51, "Ga 4p": 32, "Ga 4s": 3, "the rest": 14}, "states_at_the_fermi_level_per_eV_per_atom_of_its_element": {"Ni 3d": 0.3, "Ga 4s": 0.031, "Ga 4p": 0.29}}, "structure": {"cell": {"a": 5.07, "c": 3.858}, "sites": [["Mg", "1a", 0, 0, 0], ["Ni", "3f", 0.5, 0, 0], ["Ga", "2d", "1/3", "2/3", 0.5]], "relaxed_in": "r²SCAN", "starting_structure": "a calculated one from the Alexandria database"}, "ground_state": {"method": "r²SCAN", "program": "our DFT code", "energy_above_hull_meV_per_atom": 47, "magnetic_order": "none"}, "notes_on_the_results": {"notes": ["Within 1.5 eV of the Fermi level the density of states, per eV and atom and averaged over about 0.1 eV, is highest (2.67) at −1.15 eV. It stays above half of that from −2.88 to −0.98 eV, which reaches beyond those 1.5 eV. Within 1.5 eV of the Fermi level it is lowest (0.21) at +1.30 eV.", "The remaining notes are on the crystal's structure and ground state.", "Another structure of this formula, one from Alexandria in space group P6_3/mmc, lies 40 meV per atom below the crystal."]}, "run_times": {"this_property": ["Our DFT code, r²SCAN single point with density of states (6 atoms, 576 k-points, 3,825-point k-mesh for the density of states): 31 s on 4 vCPUs (Intel Xeon)."]}}